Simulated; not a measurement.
{"formula": "CaRh6In5", "space_group": "Cmmm", "property": "plasma frequency and Fermi velocity", "method": {"name": "r²SCAN", "program": "The DFT code and BoltzTraP2 26.3.1", "known_error": "In our tests on 28 metals, its plasma frequencies missed the measured ones by 13% in the median and were mostly too high, most of all in the magnets Fe and FeSn, at 1.7 and 2.6 times the measured."}, "notes": ["BoltzTraP2 interpolated the bands from 1197 irreducible k-points. The sums over the Fermi surface are at 300 K, without spin–orbit coupling. The plasma frequency is Drude's, unscreened. All electrons are taken to have one mean free path λ, which isn't calculated. Correlations that make electrons heavier are left out."], "values": {"plasma_frequency_eV": 3.93, "rms_fermi_velocity_1e5_m_per_s": 6.95, "resistivity_times_mean_free_path_1e-16_ohm_m2": 24.2, "lowest_plasma_frequency_eV": 3.54, "highest_plasma_frequency_eV": 4.24, "resistivity_times_mean_free_path_along_best_axis_1e-16_ohm_m2": 20.5, "resistivity_times_mean_free_path_along_worst_axis_1e-16_ohm_m2": 28.5}, "structure": {"cell": {"a": 4.558, "b": 13.684, "c": 6.466}, "sites": [["Ca", "2a", 0, 0, 0], ["Rh", "4l", 0, 0.5, 0.2639], ["Rh", "8n", 0, 0.172, 0.2551], ["In", "2d", 0, 0, 0.5], ["In", "4i", 0, 0.3364, 0], ["In", "4j", 0, 0.3345, 0.5]], "relaxed_in": "r²SCAN", "starting_structure": "a calculated one from the Alexandria database"}, "ground_state": {"method": "r²SCAN", "program": "dft", "energy_above_hull_meV_per_atom": 0, "magnetic_order": "none"}, "notes_on_the_results": {"notes": ["The plasma frequency is 4.24 eV along a, 3.97 along b and 3.54 along c, with a root mean square of 3.93. On their own k-mesh, these sums have 0.21 states per eV and atom at the Fermi level.", "The resistivity times λ is 20.5 × 10⁻¹⁶ Ω m² along a, 24.8 along b and 28.5 along c, with a harmonic mean of 24.2."]}, "run_times": {"this_property": ["r²SCAN single point with band energies, 8 runs (12 atoms, 216 k-points): from 11 s (bands at 80 k-points) to 28 s (bands at 599 k-points) on 16 vCPUs (AMD EPYC), summing to 2.6 min.", "BoltzTraP2, band interpolation and Boltzmann transport, 4 runs (12 atoms, 8 bands): from 8 s (80 irreducible k-points) to 17 s (1,197 irreducible k-points) on 4 vCPUs (AMD EPYC), summing to 45 s.", "Together these used 45 vCPU-minutes."]}}